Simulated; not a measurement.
{"formula": "ZrTaMn4", "space_group": "R3m", "property": "electric field gradients and quadrupole couplings", "method": {"name": "r²SCAN", "program": "dft", "known_error": "In our tests on 74 crystals, none a known magnet or with a U, 83 quadrupole couplings lay typically 10% from the measured ones, but small ones can be far off, and in four salts with nearly degenerate d orbitals Fe's Mössbauer splittings were mostly 1.6 to 3 times too large."}, "notes": ["The gradients are for atoms at rest. Vzz is the tensor's principal value of largest size. A coupling is the size of eQVzz/h, for the isotope's tabulated quadrupole moment Q (Stone, IAEA, INDC(NDS)-0833, 2021). A site's number counts its element's sites in the structure's order.", "Spin–orbit coupling is left out, which can move the gradients at and beside Ta. In our tests it moved some heavy elements' by next to nothing, and Bi's in Bi₂Se₃ by over half.", "The gradients are those of the magnetic state, whose order, uneven filling of the orbitals or slight distortion can give a site a gradient or an asymmetry that the structure's symmetry forbids. Where it makes a site's atoms differ, the largest is given. An NQR line leaves out the hyperfine field of that order, which would split it.", "The remaining notes are on the crystal's structure and ground state.", "r²SCAN can give a metal moments that are too large, or that the real one lacks, and can choose the wrong order.", "r²SCAN's large moments on Mn made several metals' volumes over 5% too large in our tests."], "caution": "Some of these results are doubtful; see the notes after them.", "values": {"sites": {"Zr": {"Vzz_1e21_V_per_m2": -1.95, "asymmetry": 0.0, "isotope": "91Zr", "quadrupole_coupling_size_MHz": 8.31, "highest_NQR_line_MHz": 2.49}, "Ta": {"Vzz_1e21_V_per_m2": -4.77, "asymmetry": 0.0, "isotope": "181Ta", "quadrupole_coupling_size_MHz": 366, "highest_NQR_line_MHz": 78.4}, "Mn1": {"Vzz_1e21_V_per_m2": -0.99, "asymmetry": 0.0, "Vzz_axis": "along c", "isotope": "55Mn", "quadrupole_coupling_size_MHz": 7.91, "highest_NQR_line_MHz": 2.37}, "Mn2": {"Vzz_1e21_V_per_m2": -1.93, "asymmetry": 0.26, "Vzz_axis": "at 78° to its shortest bond (to Mn)", "isotope": "55Mn", "quadrupole_coupling_size_MHz": 15.4, "highest_NQR_line_MHz": 4.55}}}, "structure": {"cell": {"a": 5.161, "c": 12.023}, "sites": [["Zr", "3a", 0, 0, 0], ["Ta", "3a", 0, 0, 0.2536], ["Mn", "3a", 0, 0, 0.6268], ["Mn", "9b", 0.1662, 0.8338, 0.4605]], "relaxed_in": "r²SCAN", "starting_structure": "a calculated one from the Alexandria database"}, "ground_state": {"method": "r²SCAN", "program": "dft", "energy_above_hull_meV_per_atom": 68, "magnetic_order": "ferrimagnetic"}, "notes_on_the_results": {"notes": ["By Löwdin's projections, Mn1's d orbitals hold 5.69 electrons, and dxy + dx²−y² − (dxz + dyz)/2 − dz² is +0.04, with z along the axis of Vzz; Mn2's d orbitals hold 5.71 electrons, and dxy + dx²−y² − (dxz + dyz)/2 − dz² is −0.09, with z along the axis of Vzz. These counts move charge from anions to cations, so they compare only between sites with like neighbours, and to about 0.03 electron. A positive imbalance makes Vzz more positive, but uneven p orbitals, which aren't counted, often outweigh it.", "At Zr and Ta, a coarser mesh of k-points may change the gradient by up to a quarter, or by 0.04 × 10²¹ V/m² where it is small.", "The remaining notes are on the crystal's structure and ground state.", "The crystal's relaxation began in space group F-43m with 6 atoms in the primitive cell, and didn't keep that symmetry."]}, "run_times": {"this_property": ["r²SCAN single point with electric field gradients, 2 runs (6 atoms, spin-polarised): 50 s (13×13×13 k-mesh) and 98 s (17×17×17 k-mesh) on 16 vCPUs (AMD EPYC).", "r²SCAN single point (6 atoms, 1,024 k-points, spin-polarised): 91 s on 4 vCPUs (AMD EPYC).", "Together these used 46 vCPU-minutes."]}}